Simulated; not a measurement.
{"formula": "Sm4HoN5", "space_group": "I4", "property": "effective masses", "method": {"name": "r²SCAN without spin–orbit coupling or phonons, as the bare bands' conductivity masses, averaged over each edge's carriers at 300 K", "program": "Our DFT code and BoltzTraP2 26.3.1"}, "notes": ["A carrier's mass is the harmonic mean over directions.", "The distance to the next band is the least at one k-point, among the states within 0.1 eV of the edge.", "Real 4f levels, which are left out, can lie within the gap, and then take the place of a band edge.", "Coordinates of k are in the reciprocal axes of the conventional cell.", "The remaining notes are on the crystal's structure and ground state.", "Sm and Ho are calculated as trivalent, with their 4f electrons held in the core, so those moments and levels are left out. Their PAW files are pslibrary's, regenerated with an added f projector that was set by agreement with VASP.", "Sm's empty 4f level may really lie below the conduction band, and narrow the gap."], "caution": "Some of these results are doubtful; see the notes after them.", "values": {"electron_mass_mₑ": 0.16, "electron_masses_by_direction_mₑ": {"in the ab plane": 0.11, "along c": 1.1}, "electron_density_of_states_mass_mₑ": 0.24, "effective_density_of_conduction_states_at_300_K_per_cm3": 2.9e+18, "conduction_bottom_at": "zone-boundary point k = (1, 0, 0)", "distance_to_the_next_conduction_band_eV": 1.29, "hole_mass_mₑ": 0.54, "hole_masses_by_direction_mₑ": {"in the ab plane": 0.54, "along c": 0.52}, "hole_density_of_states_mass_mₑ": 1.3, "effective_density_of_valence_states_at_300_K_per_cm3": 3.5e+19, "valence_top_at": "Γ", "distance_to_the_next_valence_band_eV": 0.0}, "structure": {"cell": {"a": 7.923, "c": 5.024}, "sites": [["Sm", "8c", 0.1005, 0.2989, 0], ["Ho", "2a", 0, 0, 0.4978], ["N", "2a", 0, 0, 0.0131], ["N", "8c", 0.098, 0.2943, 0.5074]], "relaxed_in": "r²SCAN", "starting_structure": "a calculated one from the Alexandria database"}, "ground_state": {"method": "r²SCAN", "program": "our DFT code", "energy_above_hull_meV_per_atom": 12, "magnetic_order_without_4f_moments": "none"}, "notes_on_the_results": {"notes": ["Two bands meet at the valence top, to within 5 meV.", "The gap of these bands, 0.25 eV, is well under HSE06's, 0.72, so a light band's mass is probably too light.", "The remaining notes are on the crystal's structure and ground state.", "In r²SCAN, a gap as narrow as this crystal's is often half the real one, or less."], "on_the_method": {"known_error": "These bands' gap is far from HSE06's, which our tests don't cover, and a light band's mass can then be off by a factor of two or more."}}, "run_times": {"this_property": ["Our DFT code, r²SCAN single point with band energies, 2 runs (10 atoms, 160 k-points): 14 s (bands at 1 k-point) and 19 s (bands at 50 k-points) on 4 vCPUs (Intel Xeon).", "Our DFT code, r²SCAN single point with band energies, 5 runs (10 atoms, 160 k-points): from 13 s (bands at 262 k-points) to 23 s (bands at 253 k-points) on 16 vCPUs (Intel Xeon), summing to 87 s.", "BoltzTraP2, band interpolation and Boltzmann transport (10 atoms, 5 bands, 734 irreducible k-points): 40 s on 4 vCPUs (AMD EPYC).", "Together these used 28 vCPU-minutes."]}}